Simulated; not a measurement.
{"formula": "Ga2SnBi2", "space_group": "I4/mmm", "property": "electric field gradients and quadrupole couplings", "method": {"name": "r²SCAN+rVV10", "program": "dft", "known_error": "In our tests on 74 crystals, 83 quadrupole couplings of various elements lay typically 10% from the measured ones, and within 25% four times in five, though small ones can be far off."}, "notes": ["The gradients are for atoms at rest. Vzz is the tensor's principal value of largest size. A coupling is the size of eQVzz/h, for the isotope's tabulated quadrupole moment Q (Stone, IAEA, INDC(NDS)-0833, 2021, and for Bi arXiv:2503.19488). The gradients are calculated with harder PAW data than usual, which can change the gradients at elements other than Bi by about a tenth.", "Spin–orbit coupling is left out, which can move the gradients at and beside Sn and Bi. In our tests it moved some heavy elements' by next to nothing, and Bi's in Bi₂Se₃ by over half."], "caution": "Some of these results are doubtful; see the notes after them.", "structure": {"cell": {"a": 3.86, "c": 17.281}, "sites": [["Ga", "4d", 0, 0.5, 0.25], ["Sn", "2a", 0, 0, 0], ["Bi", "4e", 0, 0, 0.3949]], "relaxed_in": "r²SCAN+rVV10", "starting_structure": "a calculated one from the Alexandria database"}, "values": {"sites": {"Ga": {"Vzz_1e21_V_per_m2": 4.76, "asymmetry": 0.0, "isotope": "69Ga", "quadrupole_coupling_size_MHz": 19.7, "highest_NQR_line_MHz": 9.85}, "Sn": {"Vzz_1e21_V_per_m2": 1.07, "asymmetry": 0.0}, "Bi": {"Vzz_1e21_V_per_m2": 15.7, "asymmetry": 0.0, "Vzz_axis": "along c", "isotope": "209Bi", "quadrupole_coupling_size_MHz": 160, "highest_NQR_line_MHz": 26.7}}}, "ground_state": {"method": "r²SCAN+rVV10", "program": "dft", "energy_above_hull_meV_per_atom": 176, "magnetic_order": "none"}, "notes_on_the_results": {"notes": ["By Löwdin's projections, Bi's p orbital along the axis of Vzz holds 0.91 electrons, and the two across it 1.01 each on average. These counts move charge from anions to cations, so they compare only between sites with like neighbours, and to about 0.03 electron. In our tests an imbalance of under 0.2 electron followed the gradient poorly.", "At Ga and Sn, a coarser mesh of k-points may change the gradient by up to a quarter, or by 0.04 × 10²¹ V/m² where it is small."]}, "run_times": {"this_property": ["r²SCAN+rVV10 single point with electric field gradients (5 atoms, 3,087 k-points, 800 eV cutoff): 30 s on 16 vCPUs (AMD EPYC).", "r²SCAN+rVV10 single point with electric field gradients (5 atoms, 1,600 k-points, 800 eV cutoff): 44 s on 4 vCPUs (AMD EPYC).", "r²SCAN+rVV10 single point (5 atoms, 675 k-points): 14 s on 4 vCPUs (AMD EPYC).", "Together these used 12 vCPU-minutes."]}}